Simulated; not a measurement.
{"title": "PF₅ adding across the Si–N back bond (to *NH) of (*N)₂(*NH)SiF, on β-Si₃N₄(0001) with 6.0 NH₂ and 6.0 NH per nm²", "sort": "addition across a back bond", "process": "chemical etching, by neutral molecules or atoms in a vacuum, with no ions, light or solvent", "equation": "(*N)₂(*NH)SiF + PF₅(g) → (*N)₂SiF₂···*NH(PF₄)", "notation": "A star marks an atom that is bound to the rest of the solid, a dot a dangling bond, and (g) one molecule or atom in the gas.", "surface": "β-Si₃N₄(0001) with 6.0 NH₂ and 6.0 NH per nm². On the reacting Si atom, F took the place of NH₂.", "molecules": ["PF₅, phosphorus pentafluoride"], "series": [{"series": "A molecule breaks one of a surface atom's bonds (the proton's relay: none; the surface: β-Si₃N₄(0001) with 6.0 NH₂ and 6.0 NH per nm²; the site: 1; the bond: to *NH (a back bond); the atom's end groups: F; the atom's bonds to the solid: 3)", "what_changes": "the etchant", "here": "PF₅"}, {"series": "A molecule breaks one of a surface atom's bonds (the etchant: PF₅; the proton's relay: none; the atom's end groups: F; the atom's bonds to the solid: 3; the kind of bond: one to the solid)", "what_changes": "the surface and its site", "here": "β-Si₃N₄(0001) with 6.0 NH₂ and 6.0 NH per nm²; site 1; (*N)₂(*NH)SiF; bond to *NH (a back bond)"}, {"series": "A molecule breaks one of a surface atom's bonds (the etchant: PF₅; the proton's relay: none; the surface: β-Si₃N₄(0001) with 6.0 NH₂ and 6.0 NH per nm²; the site: 1; the atom's end groups at first: F; the kind of bond: one to the solid; the earlier steps' gas: HF)", "what_changes": "the number of earlier steps on that atom", "here": "0, (*N)₂(*NH)SiF, bond to *NH (a back bond)"}], "method": {"slab": "The slab was cut from the bulk crystal, with five atomic planes. Its lowest layers are held at the bulk's places, and their cut bonds are capped with H. Its top was annealed with the learned potential PET-MAD-S 1.6, and r²SCAN+rVV10 then chose among several forms. For this record DFT relaxed all but the 60 held atoms of the slab's 157 (Si₄₅N₆₈H₄₃F), in a periodic cell of 13.16 by 13.16 Å at 120° (1.50 nm²) that is 25 Å high. The cell's sides and the held atoms' places were set beforehand, with our DFT code, another plane-wave PAW code.", "dft": "Plane-wave PAW DFT in VASP 6.6.1, with a cutoff of 500 eV, the Γ point alone, Gaussian smearing of 0.01 eV and a dipole correction. Each gas is one molecule in a box, at the same cutoff. The PAW datasets are VASP's F_GW_new, H_GW, N_GW_new, P_h and Si, whose projectors are applied in real space on slabs. Structures were converged on r²SCAN+rVV10's own forces, to 0.03 eV/Å unless a doubt says otherwise, by our optimiser, in which a learned potential only chooses the next point. Each energy is then a single point from a fresh start, with its total moment held at a whole number. Where a closed shell on a slab had orbitals that polarise easily, or a narrow gap, a start with opposed moments was tried too, and a triplet if that won, if the gap was narrow or, in r²SCAN+rVV10, if one atom had filled and empty levels close together. A molecule with a small gap was tried at other total moments. Other methods began from r²SCAN+rVV10's moments, and on a slab kept an open shell's total. The lowest state is given, and that search can miss a lower one. The values in HSE06-D3(BJ), rev-vdW-DF2 and RPBE are such single points on r²SCAN+rVV10's structures, and not those methods' own minima or saddles. RPBE has no dispersion term, so can put a state that dispersion binds, as it does a large adsorbed molecule, far too high. Short launches in RPBE start each run, seed its spins, and print the charges of r²SCAN+rVV10's orbitals, which they then hold still. Their energies and forces, of which VASP can warn, aren't used. HSE06's exact exchange is on VASP's coarser grid (PRECFOCK = Fast), which by an estimate puts about 1% of such cases off by 0.02 to 0.05 eV, or over 10% of a small value.", "search": "Paths were searched with the potential PET-MAD (PET-MAD-S 1.6, learned from r²SCAN without spin), with D3(BJ) added. From 1 choice of reacting atoms it relaxed 184 poses with the bonds half made, tried to climb from 19 of them to saddles, and drove the bonds from 42 other starts, and found 2 paths, repeats included. 2 of the lowest paths were then tried in DFT. The record gives one that runs downhill from the gas if there is one, and otherwise the lowest, preferring those without side reactions. Each saddle has a negative curvature in DFT, and was followed down on both sides. A lower path, or another reaction altogether, may exist. Any barrier between the gas and the path's start wasn't searched for in DFT. Beside those counts, a second search from 28 new starts, with another learned potential, offered DFT no further path. The lowest product was also sought by a second search, from new starts.", "clusters": "A value “on a cluster” is the slab's in HSE06-D3(BJ), plus the named method's less HSE06-D3(BJ)'s on H18F6N9PSi5, which is cut from each structure around the reacting atoms, with H on its 14 cut bonds. A gas is its own cluster. Those runs are PySCF's, all-electron and scalar-relativistic (X2C), with density fitting and no counterpoise correction. The functionals are in x2c-TZVPPall with added diffuse functions, and the VV10 and rVV10 terms are evaluated on densities that were converged without them. Whatever the cluster leaves out, such as most of a molecule's binding by dispersion, stays the hybrid's. As a test of the cut, the change from r²SCAN+rVV10 to HSE06-D3(BJ) in the reaction energy differs by 0.07 eV between cluster and slab, or 2% of that value. In six steps of deposition, ωB97M-V's values on a cluster lay a mean 0.07 eV (6%) from its values on the whole slab in our DFT code, mostly binding more, and 0.19 eV (25%) for one adsorption.", "zero_point_terms": "They are harmonic, from the vibrations of 13 atoms at and around the reacting bonds, with all the others held. DFT's are from central differences of 0.03 Å, which soften the turning of an X–H, so that a free H₂'s or HF's reads up to about 200i cm⁻¹. "}, "known_errors": ["Where 17 saddles from the same search were set against experiments, mostly for small molecules on silicon and metals, r²SCAN+rVV10's energy from the gas was off by 0.38 eV on average (70% of their mean size), and too low in 16. Against seven measured activation energies of eliminations from silanes, halodisilanes and germanes in the gas, r²SCAN+rVV10 with zero-point terms was off by 0.18 eV on average (8%), and missed our mark on the changes between like reactions (0.28 eV off, or about 100% of their mean size). On those molecules ωB97M-V (7%) and CCSD(T) (5%) met our marks. The highest step of one atom's removal didn't predict the measured activation energies of eight whole etches of Si and SiO₂, and missed our mark. Three of those, all by halogens or their atoms, had a stage for which no path to a stable product was found, and the other five were off by 0.8 eV on average (about 80%). These checks, and any counts of repeated searches, are from calculations in our DFT code, another code. The quickest 26 of 28 steps that were searched afresh in both codes had the same sort of outcome, though in one a search found only a part of the path. Their r²SCAN+rVV10 barriers and other energies differed by a mean 0.018 eV (under 2%), and by at most 0.05 eV but for two reaction energies (0.13 and 0.28 eV), whose searches probably found different products. The other 2 weren't compared.", "In a random 44 steps with a whole barrier, a harder search from another seed moved that by a mean 0.04 eV (3%), and lowered no highest saddle by over 0.05 eV, but in two it found only a barrier 0.3 or 0.5 eV (5 or 48%) higher. Of eight with a partial or stray path, it lowered one by 1.05 eV (75% of those barriers' mean). Of 11 with no barrier, it gave a saddle in one. ", "Energies are electronic ones, extrapolated to no smearing, with no zero-point, thermal or entropy terms and no spin–orbit coupling. They hold for this slab and coverage, and the slab's size wasn't varied for this case."], "doubts": ["The crystal's own narrow channels run straight through the slab, to its held back.", "Some of these results are doubtful; see the notes after them."], "reacting_bonds": {"mechanism_searched": "The reacting Si atom gains F, and its N gains PF₄. The learned potential found no product in which those two stay apart, so they may keep a dative bond (···).", "site_and_mechanism": "directly", "bonds_to_form": ["Si85–F159", "N99–P158"], "bonds_to_break": ["F159–P158"], "bonds_free_to_break_or_stay": ["Si85–N99"]}, "outcome": "One saddle was found on the path.", "values": [{"quantity": "barrier, for a later part of the step, with further reactions", "definition": "The energy of the saddle less that of the adsorbed complex. The path itself starts 2.98 eV above the latter, and no barrier between those two was calculated. It isn't that of the equation as written, since other bonds have changed too (in the saddle, Si72–N99 parted or parting).", "eV": {"r²SCAN+rVV10": 4.31, "HSE06-D3(BJ)": 4.47, "rev-vdW-DF2": 4.07, "RPBE": 4.38, "ωB97M-V on a cluster": 4.43}, "agreement": "The slab's 3 methods with dispersion span 0.40 eV, or 9% of r²SCAN+rVV10's value.", "zero_point_term_to_add_eV": {"r²SCAN+rVV10": -0.03}}, {"quantity": "saddle's energy from the gas, for a later part of the step, with further reactions", "definition": "The energy of the saddle less that of the reactants apart. It's negative where the saddle lies below the gas's level. It isn't that of the equation as written, since other bonds have changed too (in the saddle, Si72–N99 parted or parting).", "eV": {"r²SCAN+rVV10": 3.8, "HSE06-D3(BJ)": 4.05, "rev-vdW-DF2": 3.67, "RPBE": 4.63, "ωB97M-V on a cluster": 3.95}, "agreement": "The slab's 3 methods with dispersion agree on the sign, and span 0.38 eV, or 10% of r²SCAN+rVV10's value. RPBE, without dispersion, has the same sign as r²SCAN+rVV10.", "zero_point_term_to_add_eV": {"r²SCAN+rVV10": -0.01}}, {"quantity": "reverse barrier, for a part of the step, with further reactions", "definition": "The energy of the saddle less that of the path's end. It isn't that of the equation as written, since other bonds have changed too (in the saddle, Si72–N99 parted or parting; in the path's end, Si72–N99 parted).", "eV": {"r²SCAN+rVV10": 0.12, "HSE06-D3(BJ)": 0.16, "rev-vdW-DF2": 0.13, "RPBE": 0.17, "ωB97M-V on a cluster": 0.11}, "agreement": "The slab's 3 methods with dispersion span 0.04 eV, or 33% of r²SCAN+rVV10's value.", "zero_point_term_to_add_eV": {"r²SCAN+rVV10": -0.01}}, {"quantity": "largest rise, with further reactions", "definition": "Each method's own largest rise from one state to a later one, between the reactants and the products, among the states that it calculated. In r²SCAN+rVV10 it's from the adsorbed complex to the saddle. It isn't that of the equation as written, since other bonds have changed too (in the saddle, Si72–N99 parted or parting).", "eV": {"r²SCAN+rVV10": 4.31, "HSE06-D3(BJ)": 4.47, "rev-vdW-DF2": 4.07, "RPBE": 4.63, "ωB97M-V on a cluster": 4.43}, "agreement": "The slab's 3 methods with dispersion span 0.40 eV, or 9% of r²SCAN+rVV10's value.", "zero_point_term_to_add_eV": {"r²SCAN+rVV10": -0.03}}, {"quantity": "adsorption energy", "definition": "The energy of the adsorbed complex less that of the reactants apart. It's negative where the gas binds, before it reacts. Only places near the reacting sites were searched.", "eV": {"r²SCAN+rVV10": -0.52, "HSE06-D3(BJ)": -0.43, "rev-vdW-DF2": -0.4, "RPBE": 0.25, "ωB97M-V on a cluster": -0.48}, "agreement": "The slab's 3 methods with dispersion agree on the sign, and span 0.12 eV, or 23% of r²SCAN+rVV10's value. RPBE, without dispersion, has the opposite sign to r²SCAN+rVV10.", "zero_point_term_to_add_eV": {"r²SCAN+rVV10": 0.02}}, {"quantity": "reaction energy, with further reactions", "definition": "The energy of the path's end less that of the reactants apart. It's negative where the step releases energy. The product is the minimum in which this path ends, and may not be the lowest. It isn't that of the equation as written, since other bonds have changed too (in the path's end, Si72–N99 parted).", "eV": {"r²SCAN+rVV10": 3.68, "HSE06-D3(BJ)": 3.88, "rev-vdW-DF2": 3.54, "RPBE": 4.46, "ωB97M-V on a cluster": 3.83}, "agreement": "The slab's 3 methods with dispersion agree on the sign, and span 0.34 eV, or 9% of r²SCAN+rVV10's value. RPBE, without dispersion, has the same sign as r²SCAN+rVV10.", "zero_point_term_to_add_eV": {"r²SCAN+rVV10": 0.0}}], "notes": ["No rate is given, since the barrier or the vibrations that were calculated don't support one."], "states": {"about": "All of these are r²SCAN+rVV10's, unless a key names another method. An atom's number is its place in the cell, and a bonded neighbour is any atom within about 1.3 times the sum of the covalent radii, which at a saddle can be a mere contact. Energies count from the surface before the step, with any arriving gas far away. An imaginary wavenumber is from DFT's curvature along a direction that the optimiser's model gave, so its size is roughly a lower limit. Stiff vibrations are the harmonic ones above 1300 cm⁻¹, of the atoms around the reacting bonds alone. A slab's gap and edges are those of the whole thin slab at its k-points, surface states and underside included, so they aren't the material's own. Where a molecule has no bound empty level, its LUMO is a state of its box. The dipole is the whole cell's, and is positive where its positive end is on top. Bader's charges are from VASP's smooth valence density, in basins that critic2 found, and in tests lay up to 0.23 e from those of our DFT code (about 6% of Si's, and 10% of H's). ", "in_order": [{"state": "the surface before the step", "is": "a minimum", "lengths_Å": {"Si85–N99": 1.7}, "stiff_vibrations_per_cm": [3376], "bonded_neighbours_Å": {"Si85": "F157 1.61, N99 1.70, N94 1.71, N79 1.72", "N99": "H132 1.02, Si85 1.70, Si72 1.72"}, "bader_charges_e": {"Si85": 3.15, "N99": -2.02}, "gap_eV": {"r²SCAN+rVV10": 3.86, "HSE06-D3(BJ)": 4.3}, "band_edges_from_the_vacuum_eV": {"r²SCAN+rVV10": {"highest_filled": -4.42, "lowest_empty": -0.56}, "HSE06-D3(BJ)": {"highest_filled": -5.05, "lowest_empty": -0.74}}, "dipole_e_Å": 0.6, "angles_deg": {"Si85–N99–Si72": 126}}, {"state": "the arriving gas", "is": "a molecule of PF₅", "lengths_Å": {"F159–P158": 1.54}, "bonded_neighbours_Å": {"P158": "F159 1.54, F162 1.54, F161 1.54, F163 1.58, F160 1.58", "F159": "P158 1.54"}, "bader_charges_e": {"P158": 3.9, "F159": -0.78}, "homo_lumo_gap_eV": {"r²SCAN+rVV10": 9.72, "HSE06-D3(BJ)": 10.9}}, {"state": "the adsorbed complex", "is": "a minimum off the path, the lowest that was found with the gas whole, which may lie at another site", "energy_eV": -0.52, "lengths_Å": {"F159–P158": 1.58, "P158–F157": 2.21, "F160–F157": 2.49}, "stiff_vibrations_per_cm": [3365], "bonded_neighbours_Å": {"F157": "Si85 1.65, P158 2.21", "P158": "F162 1.54, F160 1.57, F161 1.57, F159 1.58, F163 1.58, F157 2.21", "F159": "P158 1.58", "F160": "P158 1.57"}, "bader_charges_e": {"F157": -0.86, "P158": 3.88, "F159": -0.79, "F160": -0.79, "sum over the atoms from the gas": -0.07}, "gap_eV": {"r²SCAN+rVV10": 3.76, "HSE06-D3(BJ)": 4.39}, "dipole_e_Å": 0.31, "other_bonds_since_the_reactants": "F157–P158 formed"}, {"state": "the path's start", "is": "a minimum", "energy_eV": 2.46, "lengths_Å": {"Si85–F159": 2.98, "N99–P158": 1.85, "F159–P158": 1.63, "Si85–N99": 1.72}, "other_bonds_since_the_reactants": "Si72–N99 parted"}, {"state": "the saddle", "is": "a saddle", "energy_eV": 3.8, "lengths_Å": {"Si85–F159": 1.89, "N99–P158": 1.69, "F159–P158": 2.41, "Si85–N99": 1.79}, "angles_deg": {"P158–F159–Si85": 84, "N99–Si85–F159": 83, "F159–P158–N99": 70, "Si85–N99–P158": 114}, "stiff_vibrations_per_cm": [1377, 3255], "bonded_neighbours_Å": {"Si85": "F157 1.63, F159 1.89, N94 1.73, N99 1.79, N79 1.91", "N99": "H132 1.03, P158 1.69, Si85 1.79", "P158": "F162 1.56, F161 1.57, F160 1.60, F163 1.62, N99 1.69", "F159": "Si85 1.89"}, "bader_charges_e": {"Si85": 3.15, "N99": -1.86, "P158": 3.73, "F159": -0.85, "sum over the atoms from the gas": -0.32}, "gap_eV": {"r²SCAN+rVV10": 2.35, "HSE06-D3(BJ)": 3.3}, "dipole_e_Å": -0.43, "other_bonds_since_the_reactants": "Si72–N99 parted"}, {"state": "the path's end", "is": "a minimum", "energy_eV": 3.68, "lengths_Å": {"Si85–F159": 1.75, "N99–P158": 1.63, "F159–P158": 2.95, "Si85–N99": 1.85}, "stiff_vibrations_per_cm": [1379, 3347], "bonded_neighbours_Å": {"Si85": "F157 1.65, F159 1.75, N94 1.77, N99 1.85, N79 2.04, N100 2.12", "N99": "H132 1.02, P158 1.63, Si85 1.85", "P158": "F162 1.55, F161 1.58, F160 1.60, F163 1.64, N99 1.63", "F159": "Si85 1.75"}, "bader_charges_e": {"Si85": 3.17, "N99": -1.87, "P158": 3.75, "F159": -0.87, "sum over the atoms from the gas": -0.34}, "gap_eV": {"r²SCAN+rVV10": 2.31, "HSE06-D3(BJ)": 3.27}, "dipole_e_Å": -0.39, "other_bonds_since_the_reactants": "Si85–N100 formed, and Si72–N99 parted"}]}, "structures": {"about": "Positions in Å of the reacting groups and the atoms that hold them, with the vacuum along +z. The minima and saddles are r²SCAN+rVV10's. The slab is periodic in its plane, so two bonded atoms may be printed a cell apart.", "the path's start": "N79 1.93 1.39 11.61; Si85 1.86 2.07 13.22; N94 2.25 3.74 13.13; N99 0.47 1.84 14.20; N100 4.80 2.61 12.88; H132 0.04 2.77 14.28; F157 3.00 1.27 14.00; P158 0.60 1.34 15.98; F159 1.78 2.45 16.18; F160 1.68 0.18 15.66; F161 -0.56 0.21 15.81; F162 0.69 0.99 17.54; F163 -0.54 2.46 16.29", "the saddle": "N79 1.94 1.41 11.70; Si85 2.11 2.12 13.47; N94 2.26 3.78 13.02; N99 0.58 1.83 14.34; N100 4.72 2.58 12.90; H132 0.12 2.75 14.33; F157 3.10 0.88 13.87; P158 0.79 1.44 15.97; F159 2.70 2.67 15.18; F160 1.51 0.06 15.60; F161 -0.48 0.67 16.49; F162 1.71 1.53 17.23; F163 0.13 2.85 16.44", "the path's end": "N79 2.03 1.41 11.70; Si85 2.49 2.11 13.56; N94 2.27 3.80 13.08; N99 0.87 1.79 14.41; N100 4.46 2.49 12.89; H132 0.37 2.68 14.36; F157 3.22 0.68 13.97; P158 0.70 1.23 15.93; F159 3.14 2.66 15.09; F160 1.66 -0.03 15.73; F161 -0.45 0.21 16.30; F162 1.52 1.63 17.19; F163 -0.36 2.42 16.32"}, "notes_on_the_results": {"doubts": ["The path's start lies 2.98 eV above the adsorbed complex. No path up to it was converged, so a higher saddle may lie there.", "By the path's start, Si72–N99 parted too. The equation doesn't show that, and the energies include it.", "By the path's start N99 and F157 have already moved by over 1 Å, with Si72–N99 parted. No saddle was located for that, and one may lie higher.", "The path starts from an adduct, with N99–P158 formed already. No saddle was located for that."]}, "run_times": ["search for the lowest product with the learned potential PET-MAD and D3(BJ), 2 runs (163 atoms): 609 to 1,152 s each on 16 vCPUs (AMD EPYC).", "search for the step's paths with the learned potential PET-MAD and D3(BJ) (163 atoms): 17,486 s on 16 vCPUs (AMD EPYC).", "starts for a second search with the learned potential PET-MAD and D3(BJ) (163 atoms): 698 s on 8 vCPUs (AMD EPYC).", "searches for saddles and their ends with a learned potential, and not DFT (163 atoms): 158 s on one shared H100.", "first guesses at the step's saddles with the learned potential PET-MAD and D3(BJ) (163 atoms): 875 s on 16 vCPUs (AMD EPYC).", "relaxations with a learned potential, and not DFT (163 atoms): 40 s on one shared H100.", "single points of a molecule or a capped cluster in HSE06-D3(BJ), ωB97M-V, r²SCAN+rVV10, in a triple-zeta basis, in PySCF (33 atoms): 348 s on 16 vCPUs (AMD EPYC).", "single points of a molecule or a capped cluster in HSE06-D3(BJ), ωB97M-V, r²SCAN+rVV10, in a triple-zeta basis, in PySCF (6 atoms): 47 s on 8 vCPUs (AMD EPYC).", "single points of a molecule or a capped cluster in HSE06-D3(BJ), ωB97M-V, r²SCAN+rVV10, in a triple-zeta basis, in PySCF, 3 runs (39 atoms): 440 to 689 s each on 32 vCPUs (AMD EPYC, Intel Xeon)."]}